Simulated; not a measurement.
{"formula": "BaMg2P2", "space_group": "P-3m1", "property": "band gap", "method": {"name": "HSE06, without phonons or spin–orbit coupling, but for the values that name the coupling", "program": "dft", "known_error": "In our tests on 150 semiconductors to which it gave 1 to 4 eV, HSE06 missed the measured gap by 0.3 eV on average, and was up to about 1 eV too narrow in ionic ones."}, "values": {"band_gap_eV": 1.79, "gap_type": "indirect", "valence_top_at": "Γ", "conduction_bottom_at": "M", "least_direct_gap_eV": 2.49, "least_direct_gap_at": "L", "band_gap_with_spin_orbit_eV": 1.77}, "structure": {"cell": {"a": 4.355, "c": 7.578}, "sites": [["Ba", "1a", 0, 0, 0], ["Mg", "2d", "1/3", "2/3", 0.3771], ["P", "2d", "1/3", "2/3", 0.7231]], "relaxed_in": "r²SCAN+rVV10", "starting_structure": "a calculated one from the Materials Project"}, "ground_state": {"method": "r²SCAN+rVV10", "program": "dft", "energy_above_hull_meV_per_atom": 0, "band_gap_eV": 1.45, "magnetic_order": "none"}, "notes_on_the_results": {"notes": ["The gap with spin–orbit coupling is HSE06's, less the 0.02 eV that the coupling takes from the gap in r²SCAN on this structure."]}, "run_times": {"this_property": ["HSE06 single point (5 atoms, 144 k-points): 9 s on 16 vCPUs (AMD EPYC).", "r²SCAN single point, 2 runs (5 atoms): 3 s (81 k-points) and 7 s (375 k-points) on 4 vCPUs (Intel Xeon).", "r²SCAN single point with band energies, 3 runs (5 atoms, 81 k-points): from 2 s (bands at 68 k-points) to 5 s (bands at 12 k-points) on 4 vCPUs (AMD EPYC), summing to 9 s.", "r²SCAN+SOC single point with band energies (5 atoms, 81 k-points, with a search for the band edges): 18 s on 16 vCPUs (AMD EPYC).", "Together these used 8.5 vCPU-minutes.", "Of these, the runs added for a study of the band edges with spin–orbit coupling used 6.1 vCPU-minutes."]}}